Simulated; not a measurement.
{"material": "amorphous SiO₂/largely crystalline HfO₂ with an oxide layer of 50% Ga and 50% Ti", "family": "dipole layers between amorphous silica and largely crystalline hafnia", "design": {"dopant": "Ga", "codopant": "Ti", "share": 50}, "added_cations_1e14_per_cm2": {"Ga": 3.63, "Ti": 3.63}, "method": "Learned potentials made this structure. NEP89 quenched the two films, and PET-MAD relaxed them, and then, with every mass set to 25 u, melted the middle of the stack at 5000 K, held it at 3200 K for 4.5 ps, cooled it to 1400 K in 9 ps and then to 100 K, and relaxed it. r²SCAN at 500 eV (PAW, Γ point, dipole correction) then relaxed it for up to 12 steps, towards 0.12 eV/Å. Atoms tagged 0 stayed where the potentials put them, and those tagged 2 moved as one body. The undoped stacks' and crystalline oxides' values were calculated beforehand in the DFT code, with the same PAW files. A threshold shift is the vacuum step of a blank, which is the same stack with a layer of HfO₂, less this stack's.", "check_against_measurements": "This method missed its check: for six elements, differences between mean shifts were 0.32 V off, where 0.25 was allowed and predicting no change gives 0.44. That supports a large change's direction, and not its size. The other quantities are unchecked. No measured shift was compared for Ga. Measured with Ti alone, in other stacks: about +0.25 V for 1 nm of its oxide (Maeng et al., Applied Physics Letters 96, 082905, 2010).", "limits": "There is no silicon channel, gate metal or fixed charge, and the layer was put at the interface by hand. The potentials have no explicit long-range electrostatics. PET-MAD's energies favour large dipoles more than r²SCAN's do, so it probably exaggerates differences between layers. The slab's free faces can set its gap. The melt's height is fixed by an assumed volume for each oxide, which the added thickness mostly repeats.", "note": "This is one small glass. Its step scatters from glass to glass by 0.6 to 1.2 V, depending on the layer, so only the mean of many is a prediction. A state's shares are as the DFT code divides it among the atoms, and another division would give other shares.", "zero_of_the_shifts": "The blank only adds HfO₂ to HfO₂, which should shift nothing, yet its vacuum step lies 0.26 ± 0.05 V from that of the stack with no layer, for an unknown cause. So the zero of these shifts is unsure by about that much, and those from the blank were mostly more negative than the measured ones.", "threshold_shift_of_all_cells_V": {"mean": 0.102, "standard_error": 0.063, "cells": 127, "mean_from_the_stack_with_no_layer": 0.364}, "r2SCAN": {"vacuum_step_hafnia_less_silica_eV": -1.344, "slab_gap_eV": 3.191, "highest_filled_state_shares": {"O": 0.95, "Si": 0.0, "Hf": 0.03, "Ga": 0.01, "Ti": 0.0}, "lowest_empty_state_shares": {"O": 0.21, "Si": 0.01, "Hf": 0.02, "Ga": 0.0, "Ti": 0.76}, "threshold_shift_V": -0.282, "largest_force_left_eV_per_angstrom": 0.244, "dopants": {"Ga": {"effective_coordination_number": 3.85, "oxygen_bond_angstrom": 1.861, "share_of_its_oxygens_on_Si": 0.53, "share_of_its_oxygens_on_Hf": 0.6}, "Ti": {"effective_coordination_number": 4.7, "oxygen_bond_angstrom": 1.902, "share_of_its_oxygens_on_Si": 0.43, "share_of_its_oxygens_on_Hf": 0.71}}, "Si_O_Si_bridges": 39, "oxygens_on_one_Si": 18, "O_O_bonds": 0}, "structure_from_the_learned_potentials": {"cell_angstrom": [10.5, 10.5, 29.0], "elements": "O Si O O O O O O O O O O O Si Si Si O O Si Si O O O O Si Si O Si Si O Si O Si O O O O Si O Si Si O O O Si O O O O O Si O O O O O O O Si O Si O Si O O Si Si Si Si O O O O Hf O O O Hf O O O Hf O O Hf O O Hf Hf O O Hf O O O O Hf O O O O Hf Hf O Hf O Hf Hf O Hf O O O Hf O O Hf O O Hf O O O Hf Hf O Hf O O O O Hf Hf O O Hf O O O O O Hf O O O O O O Ga O O O O Ti Ti Ga O Ga O Ga O O Ti O Ti O", "tags": "1001100011101111001100100000111001101100011111010110100111100001110011001211212221112211222111111221212222212112122211212211211122122112211122211111111111111111111111", "positions_angstrom": [[6.773, 10.241, 12.705], [8.002, 7.991, 6.202], [7.133, 3.147, 7.573], [8.049, 6.403, 9.572], [1.192, 6.54, 10.658], [8.863, 3.274, 5.665], [6.727, 7.056, 5.815], [1.797, 2.548, 8.652], [8.709, 8.376, 13.298], [6.182, 4.82, 10.41], [2.046, 5.869, 13.119], [3.029, 1.208, 6.738], [9.502, 0.09, 12.412], [5.215, 9.902, 12.225], [9.789, 3.907, 11.72], [5.983, 4.716, 16.495], [7.755, 9.486, 5.54], [6.931, 1.698, 5.316], [3.391, 5.138, 12.535], [9.6, 1.756, 16.05], [6.109, 5.636, 7.948], [7.339, 0.576, 7.676], [10.445, 3.734, 10.235], [2.779, 5.827, 8.554], [5.842, 5.8, 6.361], [6.678, 1.872, 8.443], [9.803, 2.257, 8.121], [6.895, 0.259, 6.118], [4.568, 8.762, 9.548], [0.619, 7.93, 12.797], [0.802, 6.436, 12.229], [10.271, 7.116, 8.333], [10.006, 3.238, 6.802], [1.218, 0.356, 13.175], [5.83, 2.866, 12.27], [5.298, 10.439, 6.12], [3.548, 5.57, 10.98], [6.752, 3.437, 11.083], [10.113, 4.796, 7.248], [2.876, 5.554, 6.954], [8.895, 7.682, 8.991], [6.974, 2.219, 9.986], [8.204, 3.744, 11.696], [5.198, 9.82, 10.615], [5.017, 7.27, 13.869], [10.421, 2.676, 12.61], [8.03, 8.326, 7.786], [4.598, 5.82, 13.337], [1.516, 6.285, 6.369], [6.506, 7.109, 14.337], [0.22, 1.153, 12.135], [4.183, 9.732, 8.285], [0.768, 7.807, 17.433], [0.881, 2.665, 6.153], [4.234, 6.1, 6.23], [8.921, 8.76, 10.212], [4.689, 4.048, 15.78], [3.176, 8.053, 9.963], [2.67, 6.51, 10.002], [3.01, 3.944, 6.76], [10.464, 6.344, 6.909], [6.355, 4.455, 5.546], [4.367, 0.51, 7.323], [10.1, 5.365, 12.324], [0.461, 1.209, 10.511], [6.467, 6.094, 9.43], [2.219, 2.569, 7.072], [7.271, 3.165, 5.96], [0.36, 2.409, 9.392], [5.638, 7.511, 9.577], [9.401, 7.14, 5.903], [5.075, 1.674, 8.226], [7.505, 7.542, 20.018], [9.208, 10.139, 23.256], [3.44, 9.964, 19.869], [7.361, 10.298, 19.866], [5.708, 8.675, 21.863], [9.239, 7.063, 18.98], [2.208, 0.898, 21.676], [2.209, 3.424, 21.864], [7.459, 0.932, 23.632], [10.462, 9.659, 17.109], [4.038, 7.734, 15.12], [9.992, 5.268, 17.918], [7.457, 7.557, 22.152], [3.957, 6.183, 23.624], [7.398, 4.889, 15.745], [8.154, 7.65, 15.256], [2.209, 10.14, 23.257], [3.96, 8.991, 23.684], [9.206, 0.893, 21.673], [5.459, 10.367, 19.575], [4.998, 1.127, 18.195], [9.558, 9.363, 18.865], [6.231, 3.398, 17.532], [5.504, 8.746, 18.314], [3.205, 4.826, 20.238], [3.959, 0.933, 23.628], [2.209, 8.674, 21.865], [9.672, 6.382, 15.128], [5.709, 6.15, 21.671], [1.187, 4.112, 17.332], [3.958, 2.308, 22.157], [9.208, 3.418, 21.868], [5.708, 4.892, 23.253], [7.455, 3.743, 23.683], [3.957, 7.559, 22.154], [4.367, 2.148, 16.524], [7.457, 8.991, 23.679], [2.241, 8.376, 19.13], [1.928, 4.997, 18.922], [0.46, 3.74, 23.683], [0.512, 0.922, 15.862], [5.709, 10.142, 23.256], [9.21, 8.67, 21.865], [0.456, 6.181, 23.633], [8.999, 0.728, 19.551], [3.836, 7.11, 19.992], [9.212, 6.142, 21.672], [2.331, 1.248, 19.383], [2.203, 6.147, 21.674], [3.959, 3.742, 23.682], [7.616, 2.405, 19.991], [2.079, 7.296, 15.932], [0.458, 7.553, 22.158], [2.488, 2.484, 17.63], [5.839, 6.76, 19.12], [7.532, 5.263, 19.125], [0.459, 8.99, 23.684], [7.458, 6.184, 23.624], [3.652, 2.684, 20.119], [2.208, 4.891, 23.256], [7.457, 2.306, 22.158], [0.589, 7.527, 20.015], [5.023, 4.834, 19.478], [0.459, 2.305, 22.157], [5.708, 3.425, 21.862], [6.428, 9.459, 15.655], [9.227, 1.101, 17.521], [0.48, 1.824, 19.937], [5.711, 0.899, 21.675], [9.208, 4.89, 23.256], [0.456, 0.93, 23.628], [1.416, 9.124, 15.115], [1.582, 10.192, 18.258], [1.902, 5.341, 16.072], [5.64, 1.692, 14.888], [8.341, 7.462, 17.284], [8.263, 9.325, 11.8], [3.089, 1.99, 14.865], [4.233, 0.576, 12.739], [8.471, 1.44, 14.961], [3.334, 3.557, 12.732], [4.483, 2.268, 13.407], [10.382, 9.282, 13.733], [9.114, 5.075, 16.28], [4.79, 8.438, 12.756], [2.128, 0.433, 14.939], [3.763, 10.392, 16.152], [6.975, 0.444, 14.679], [3.25, 7.914, 17.419], [9.383, 9.319, 15.406], [6.608, 3.788, 19.28], [5.643, 6.136, 17.227], [4.788, 8.982, 16.514], [10.018, 3.334, 16.181]]}, "structure_after_r2SCAN": {"cell_angstrom": [10.5, 10.5, 29.0], "elements": "O Si O O O O O O O O O O O Si Si Si O O Si Si O O O O Si Si O Si Si O Si O Si O O O O Si O Si Si O O O Si O O O O O Si O O O O O O O Si O Si O Si O O Si Si Si Si O O O O Hf O O O Hf O O O Hf O O Hf O O Hf Hf O O Hf O O O O Hf O O O O Hf Hf O Hf O Hf Hf O Hf O O O Hf O O Hf O O Hf O O O Hf Hf O Hf O O O O Hf Hf O O Hf O O O O O Hf O O O O O O Ga O O O O Ti Ti Ga O Ga O Ga O O Ti O Ti O", "tags": "1001100011101111001100100000111001101100011111010110100111100001110011001211212221112211222111111221212222212112122211212211211122122112211122211111111111111111111111", "positions_angstrom": [[6.901, 10.278, 12.586], [8.002, 7.991, 6.202], [7.133, 3.147, 7.573], [8.056, 6.414, 9.58], [1.218, 6.527, 10.672], [8.863, 3.274, 5.665], [6.727, 7.056, 5.815], [1.797, 2.548, 8.652], [8.79, 8.417, 13.256], [6.22, 4.824, 10.405], [2.188, 5.918, 13.135], [3.029, 1.208, 6.738], [9.593, 0.067, 12.364], [5.301, 9.964, 12.205], [9.867, 3.876, 11.718], [6.157, 4.398, 16.059], [7.755, 9.486, 5.54], [6.931, 1.698, 5.316], [3.48, 5.103, 12.491], [9.842, 1.668, 15.878], [6.109, 5.636, 7.948], [7.339, 0.576, 7.676], [10.501, 3.734, 10.226], [2.779, 5.827, 8.554], [5.842, 5.8, 6.361], [6.678, 1.872, 8.443], [9.803, 2.257, 8.121], [6.895, 0.259, 6.118], [4.578, 8.78, 9.559], [0.687, 7.894, 12.793], [0.891, 6.397, 12.25], [10.271, 7.116, 8.333], [10.006, 3.238, 6.802], [1.362, 0.287, 12.965], [5.938, 2.898, 12.277], [5.298, 10.439, 6.12], [3.532, 5.479, 10.922], [6.827, 3.456, 11.063], [10.113, 4.796, 7.248], [2.876, 5.554, 6.954], [8.895, 7.682, 8.991], [7.005, 2.223, 9.978], [8.284, 3.756, 11.666], [5.17, 9.886, 10.594], [5.263, 7.191, 13.702], [10.5, 2.62, 12.57], [8.03, 8.326, 7.786], [4.771, 5.786, 13.129], [1.516, 6.285, 6.369], [6.74, 6.903, 14.174], [0.296, 1.119, 12.043], [4.183, 9.732, 8.285], [0.96, 7.683, 17.16], [0.881, 2.665, 6.153], [4.234, 6.1, 6.23], [8.971, 8.779, 10.176], [4.97, 3.719, 15.162], [3.206, 8.034, 9.992], [2.686, 6.494, 10.0], [3.01, 3.944, 6.76], [10.464, 6.344, 6.909], [6.355, 4.455, 5.546], [4.367, 0.51, 7.323], [10.232, 5.294, 12.376], [0.456, 1.174, 10.426], [6.474, 6.105, 9.429], [2.219, 2.569, 7.072], [7.271, 3.165, 5.96], [0.364, 2.412, 9.367], [5.661, 7.533, 9.581], [9.401, 7.14, 5.903], [5.075, 1.674, 8.226], [7.934, 7.188, 19.768], [9.581, 9.978, 23.034], [3.832, 9.786, 19.734], [7.759, 10.005, 19.745], [6.081, 8.514, 21.641], [9.687, 7.082, 18.692], [2.581, 0.737, 21.454], [2.582, 3.262, 21.643], [7.832, 0.771, 23.41], [10.907, 9.642, 16.892], [4.275, 7.634, 14.943], [10.303, 5.221, 17.738], [7.83, 7.396, 21.931], [4.33, 6.022, 23.402], [7.661, 4.419, 15.515], [8.308, 7.545, 15.17], [2.582, 9.979, 23.036], [4.332, 8.83, 23.462], [9.579, 0.732, 21.451], [5.852, 10.066, 19.455], [5.38, 0.891, 18.142], [9.858, 9.192, 18.55], [6.128, 3.16, 17.218], [5.848, 8.501, 18.093], [3.557, 4.716, 20.014], [4.332, 0.772, 23.406], [2.582, 8.512, 21.643], [9.805, 6.272, 15.037], [6.082, 5.988, 21.449], [1.458, 3.984, 17.162], [4.331, 2.147, 21.935], [9.581, 3.257, 21.646], [6.082, 4.731, 23.031], [7.828, 3.582, 23.461], [4.33, 7.398, 21.932], [4.62, 1.829, 16.455], [7.83, 8.83, 23.458], [2.678, 8.218, 18.988], [2.228, 4.847, 18.751], [0.833, 3.579, 23.461], [0.747, 0.851, 15.598], [6.082, 9.98, 23.034], [9.583, 8.509, 21.643], [0.829, 6.02, 23.411], [9.3, 0.572, 19.363], [4.207, 6.949, 19.758], [9.585, 5.981, 21.45], [2.697, 1.096, 19.24], [2.576, 5.986, 21.452], [4.332, 3.581, 23.46], [7.904, 2.154, 19.75], [2.306, 7.159, 15.708], [0.831, 7.392, 21.936], [2.772, 2.341, 17.513], [6.361, 6.471, 18.631], [7.715, 4.757, 18.66], [0.832, 8.828, 23.462], [7.831, 6.023, 23.402], [4.065, 2.558, 19.904], [2.581, 4.73, 23.034], [7.83, 2.144, 21.936], [0.984, 7.427, 19.804], [5.349, 4.733, 19.232], [0.832, 2.144, 21.935], [6.081, 3.264, 21.64], [6.708, 9.254, 15.478], [9.558, 0.98, 17.351], [0.833, 1.657, 19.744], [6.084, 0.738, 21.454], [9.582, 4.729, 23.034], [0.829, 0.769, 23.406], [1.69, 9.098, 14.977], [1.966, 10.04, 18.134], [2.212, 5.211, 15.926], [5.892, 1.458, 14.876], [8.26, 7.071, 17.185], [8.331, 9.338, 11.743], [3.265, 1.869, 14.847], [4.379, 0.59, 12.868], [8.708, 1.288, 14.822], [3.403, 3.538, 12.764], [4.692, 2.424, 13.542], [10.477, 9.275, 13.67], [9.26, 4.954, 16.196], [5.059, 8.42, 12.658], [2.35, 0.356, 14.589], [4.106, 10.253, 16.098], [7.212, 0.29, 14.533], [3.491, 7.756, 17.206], [9.622, 9.153, 15.377], [6.703, 3.417, 18.988], [5.783, 5.8, 16.798], [5.059, 8.8, 16.358], [10.257, 3.234, 16.061]]}, "run_times": ["melt and quench of 2 cells with the learned potential PET-MAD, 64 runs (166 atoms): 3,446 to 5,649 s each on 4 vCPUs (AMD EPYC).", "r²SCAN relaxation, 128 runs (166 atoms): 92 to 744 s each on 16 vCPUs (AMD EPYC, Intel Xeon).", "HSE06 single point, 4 runs (166 atoms): 446 to 1,304 s each on 16 vCPUs (AMD EPYC, Intel Xeon)."]}